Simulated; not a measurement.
{"series": "Dopants on 12.5% of the Ge sites of Si₃Ge (1.5×10²¹ cm⁻³)", "what_changes": "the dopant", "about": "These values are gathered from the members' own records, and the series may have further members that aren't given here. A pair of members is compared in the methods that have both. The methods disagree on it if two put it in opposite orders, each by more than any stated margin, and it's otherwise too close to tell if one is within that margin. Signs are counted likewise. A percentage is null where the mean size is within the margin. Agreement between methods doesn't show that they're right.", "quantities": [{"quantity": "free electrons for each dopant, with holes negative", "methods_and_checks": ["Plane-wave PAW calculations in VASP 6.6.1 (our patched build) of ordered supercells with the undoped lattice, on r²SCAN's structures (with rVV10 in a layered host), with no spin–orbit coupling. Our own script unfolds their bands onto the host's."], "agreement": {"margin": 0.15, "all methods": {"on_each_pair's_order": {"agree": 69, "disagree": 0, "too_close_to_tell": 22}}, "r²SCAN against HSE06": {"on_each_pair's_order": {"agree": 69, "disagree": 0, "too_close_to_tell": 22}, "mean_difference": 0.0, "mean_absolute_difference_as_percent_of_the_mean_size": 0.0}, "TASK against HSE06": {"on_each_pair's_order": {"agree": 69, "disagree": 0, "too_close_to_tell": 22}, "mean_difference": 0.0, "mean_absolute_difference_as_percent_of_the_mean_size": 0.0}, "LAK against HSE06": {"on_each_pair's_order": {"agree": 69, "disagree": 0, "too_close_to_tell": 22}, "mean_difference": 0.0, "mean_absolute_difference_as_percent_of_the_mean_size": 0.0}}}, {"quantity": "the change in the gap between the host's band edges, at the undoped lattice, in eV", "methods_and_checks": ["Plane-wave PAW calculations in VASP 6.6.1 (our patched build) of ordered supercells with the undoped lattice, on r²SCAN's structures (with rVV10 in a layered host), with no spin–orbit coupling. Our own script unfolds their bands onto the host's. None of these functionals has the carriers' dynamical screening, which narrows a real doped crystal's gap, and only the hybrid has part of their exchange. The gap's narrowing by carriers missed our check: for Si in β-Ga₂O₃ and Zn in GaAs, HSE06 gave only about 12% of that inferred from measurements, and the meta-GGAs about 5%. For 11 isovalent dopants in tetrahedral hosts and In₂O₃, HSE06's change of gap, with the lattice free, always had the measured sign, and a median error of 0.02 eV, or 18% (15 to 34% in the meta-GGAs). It missed our check on the differences between one host's dopants. The array's shape matters. For 147 dopants in two shapes of cell, scaled to one concentration, r²SCAN's change of gap differed by a median of 0.012 eV (28% of it), and for one in ten by over 0.04 eV, or more than its own size. The edges are the host's own, at Γ and at M, and each is the mean of any states that the dopant splits, at one k-point of the cell. Its own states, a split-off one or another valley may lie further into the gap."], "agreement": {"margin": 0.01, "all methods": {"on_each_pair's_order": {"agree": 82, "disagree": 4, "too_close_to_tell": 5}}, "LAK against TASK": {"on_each_pair's_order": {"agree": 85, "disagree": 2, "too_close_to_tell": 4}, "mean_difference": 0.00971, "mean_absolute_difference_as_percent_of_the_mean_size": 14.5}, "HSE06 against TASK": {"on_each_pair's_order": {"agree": 72, "disagree": 1, "too_close_to_tell": 5}, "mean_difference": -0.0105, "mean_absolute_difference_as_percent_of_the_mean_size": 9.9}, "r²SCAN against TASK": {"on_each_pair's_order": {"agree": 75, "disagree": 0, "too_close_to_tell": 3}, "mean_difference": 0.035, "mean_absolute_difference_as_percent_of_the_mean_size": 21.2}}}, {"quantity": "the change in the gap once the lattice is free, in eV", "methods_and_checks": ["Plane-wave PAW calculations in VASP 6.6.1 (our patched build) of ordered supercells with the undoped lattice, on r²SCAN's structures (with rVV10 in a layered host), with no spin–orbit coupling. Our own script unfolds their bands onto the host's. None of these functionals has the carriers' dynamical screening, which narrows a real doped crystal's gap, and only the hybrid has part of their exchange. The gap's narrowing by carriers missed our check: for Si in β-Ga₂O₃ and Zn in GaAs, HSE06 gave only about 12% of that inferred from measurements, and the meta-GGAs about 5%. For 11 isovalent dopants in tetrahedral hosts and In₂O₃, HSE06's change of gap, with the lattice free, always had the measured sign, and a median error of 0.02 eV, or 18% (15 to 34% in the meta-GGAs). It missed our check on the differences between one host's dopants. The array's shape matters. For 147 dopants in two shapes of cell, scaled to one concentration, r²SCAN's change of gap differed by a median of 0.012 eV (28% of it), and for one in ten by over 0.04 eV, or more than its own size. The edges are the host's own, at Γ and at M, and each is the mean of any states that the dopant splits, at one k-point of the cell. Its own states, a split-off one or another valley may lie further into the gap. To that is added the undoped host's change of gap, in r²SCAN, under the strain that would free the doped cell."], "agreement": {"margin": 0.01, "all methods": {"on_each_pair's_order": {"agree": 68, "disagree": 9, "too_close_to_tell": 14}}, "LAK against TASK": {"on_each_pair's_order": {"agree": 72, "disagree": 7, "too_close_to_tell": 12}, "mean_difference": 0.00986, "mean_absolute_difference_as_percent_of_the_mean_size": 14.7}, "HSE06 against TASK": {"on_each_pair's_order": {"agree": 66, "disagree": 1, "too_close_to_tell": 11}, "mean_difference": -0.0104, "mean_absolute_difference_as_percent_of_the_mean_size": 9.7}, "r²SCAN against TASK": {"on_each_pair's_order": {"agree": 64, "disagree": 1, "too_close_to_tell": 13}, "mean_difference": 0.0351, "mean_absolute_difference_as_percent_of_the_mean_size": 21.3}}}, {"quantity": "the Fermi level's depth into the valence band, in eV", "methods_and_checks": ["Plane-wave PAW calculations in VASP 6.6.1 (our patched build) of ordered supercells with the undoped lattice, on r²SCAN's structures (with rVV10 in a layered host), with no spin–orbit coupling. Our own script unfolds their bands onto the host's. The rise of the absorption edge, or of the Fermi level over the valence edge, missed our check: for 10 donors in oxides and GaN, HSE06's was always above the measured one, by a median of 0.24 eV, or 82%, and the meta-GGAs' by 0.23 to 0.29 eV. It had the right order in 39 of the 41 pairs of one lab's samples that differ by over 0.05 eV. Between two shapes of cell, for 120 donors and acceptors in r²SCAN, the dopant's effect on the Fermi level differed by a median of 0.006 eV (2% of its depth), and for one in ten by over 0.04 eV (9%). Its effect on the mass differed by under 4% of the mass for nine in ten."], "agreement": {"margin": 0.03, "all methods": {"on_each_pair's_order": {"agree": 0, "disagree": 0, "too_close_to_tell": 10}}, "r²SCAN against HSE06": {"on_each_pair's_order": {"agree": 0, "disagree": 0, "too_close_to_tell": 10}, "mean_difference": -0.0032, "mean_absolute_difference_as_percent_of_the_mean_size": 0.9}, "TASK against HSE06": {"on_each_pair's_order": {"agree": 0, "disagree": 0, "too_close_to_tell": 10}, "mean_difference": 0.0418, "mean_absolute_difference_as_percent_of_the_mean_size": 10.3}, "LAK against HSE06": {"on_each_pair's_order": {"agree": 0, "disagree": 0, "too_close_to_tell": 10}, "mean_difference": -0.0132, "mean_absolute_difference_as_percent_of_the_mean_size": 3.2}}}, {"quantity": "the holes' optical mass, in free electron masses", "methods_and_checks": ["Plane-wave PAW calculations in VASP 6.6.1 (our patched build) of ordered supercells with the undoped lattice, on r²SCAN's structures (with rVV10 in a layered host), with no spin–orbit coupling. Our own script unfolds their bands onto the host's. The masses missed our check against measured plasma energies: for 10 pairs of host and dopant, HSE06's median error was 32%, and the meta-GGAs' 19 to 34%. In HSE06, Mo in In₂O₃ got no mass, and counts as a miss. P in Ge was within 1%, Sn in In₂O₃ about 10% too light, C in GaAs 45% too heavy, and Nb in SrTiO₃ 65% too light. Two labs' masses for Al in ZnO themselves differ by a factor of 1.8. Between two shapes of cell, for 120 donors and acceptors in r²SCAN, the dopant's effect on the Fermi level differed by a median of 0.006 eV (2% of its depth), and for one in ten by over 0.04 eV (9%). Its effect on the mass differed by under 4% of the mass for nine in ten."], "agreement": {"margin": 0.03, "all methods": {"on_each_pair's_order": {"agree": 0, "disagree": 0, "too_close_to_tell": 10}}, "r²SCAN against HSE06": {"on_each_pair's_order": {"agree": 0, "disagree": 0, "too_close_to_tell": 10}, "mean_difference": 0.0022, "mean_absolute_difference_as_percent_of_the_mean_size": 0.9}, "TASK against HSE06": {"on_each_pair's_order": {"agree": 0, "disagree": 0, "too_close_to_tell": 10}, "mean_difference": -0.0276, "mean_absolute_difference_as_percent_of_the_mean_size": 7.4}, "LAK against HSE06": {"on_each_pair's_order": {"agree": 0, "disagree": 0, "too_close_to_tell": 10}, "mean_difference": 0.0204, "mean_absolute_difference_as_percent_of_the_mean_size": 5.5}}}, {"quantity": "the holes' optical mass over that of the undoped host's rigid bands with as many, less one, in %", "methods_and_checks": ["Plane-wave PAW calculations in VASP 6.6.1 (our patched build) of ordered supercells with the undoped lattice, on r²SCAN's structures (with rVV10 in a layered host), with no spin–orbit coupling. Our own script unfolds their bands onto the host's. Between two shapes of cell, for 120 donors and acceptors in r²SCAN, the dopant's effect on the Fermi level differed by a median of 0.006 eV (2% of its depth), and for one in ten by over 0.04 eV (9%). Its effect on the mass differed by under 4% of the mass for nine in ten."], "agreement": {"margin": 8.0, "all methods": {"on_each_pair's_order": {"agree": 0, "disagree": 0, "too_close_to_tell": 10}}, "r²SCAN against HSE06": {"on_each_pair's_order": {"agree": 0, "disagree": 0, "too_close_to_tell": 10}, "mean_difference": 1.2, "mean_absolute_difference_as_percent_of_the_mean_size": null}, "TASK against HSE06": {"on_each_pair's_order": {"agree": 0, "disagree": 0, "too_close_to_tell": 10}, "mean_difference": 1.2, "mean_absolute_difference_as_percent_of_the_mean_size": null}, "LAK against HSE06": {"on_each_pair's_order": {"agree": 0, "disagree": 0, "too_close_to_tell": 10}, "mean_difference": 1.6, "mean_absolute_difference_as_percent_of_the_mean_size": null}}}, {"quantity": "the lattice's mean linear strain over the dopants' density, in Å³", "methods_and_checks": [{"for": ["B", "C", "N", "Al", "Ga", "In", "Sn", "Tl", "Pb"], "about": "r²SCAN in VASP 6.6.1 (our patched build): the stress of an ordered supercell, relaxed at the undoped lattice, over the host's stiffness. Against measured lattices, for 17 dopants in Si, Ge, diamond, GaAs, GaSb and two oxides, the median error in the strain over the dopants' density was 0.25 Å³, or 9%, with every sign right, which passed our check. In those oxides, Nb's in SrTiO₃ was 1% too large, and Sn's in In₂O₃ 37% too small. It has no layered host."}, {"for": ["P", "As", "Sb", "Te", "Bi"], "about": "r²SCAN in VASP 6.6.1 (our patched build): the stress of an ordered supercell, relaxed at the undoped lattice, over the host's stiffness. Against measured lattices, for 17 dopants in Si, Ge, diamond, GaAs, GaSb and two oxides, the median error in the strain over the dopants' density was 0.25 Å³, or 9%, with every sign right, which passed our check. In those oxides, Nb's in SrTiO₃ was 1% too large, and Sn's in In₂O₃ 37% too small. It has no layered host. "}]}, {"quantity": "the scattering potential for holes, in eV Å³", "methods_and_checks": ["Plane-wave PAW calculations in VASP 6.6.1 (our patched build) of ordered supercells with the undoped lattice, on r²SCAN's structures (with rVV10 in a layered host), with no spin–orbit coupling. Our own script unfolds their bands onto the host's. The array folds host states near the valence edge onto each other, and the dopant's self-consistent potential mixes them. The scattering potential is the root-mean-square matrix element between those that first become nearly level, about 0.34 eV from the edge and 0.81 Å⁻¹ apart, times the cell's volume. Where a second band is nearly level at the same wavevector, the mean includes the element with it too, which may be zero by symmetry. In the Born approximation the rate of scattering between them goes as its square. It isn't a mobility, and says nothing of scattering between other states. It's left out where the dopant mixes them strongly with further levels. It hasn't been checked against measurements."], "agreement": {"margin": 10.0, "all methods": {"on_each_pair's_order": {"agree": 9, "disagree": 0, "too_close_to_tell": 1}}, "r²SCAN against HSE06": {"on_each_pair's_order": {"agree": 9, "disagree": 0, "too_close_to_tell": 1}, "mean_difference": -5.8, "mean_absolute_difference_as_percent_of_the_mean_size": 5.4}, "TASK against HSE06": {"on_each_pair's_order": {"agree": 9, "disagree": 0, "too_close_to_tell": 1}, "mean_difference": 5.2, "mean_absolute_difference_as_percent_of_the_mean_size": 7.1}, "LAK against HSE06": {"on_each_pair's_order": {"agree": 9, "disagree": 0, "too_close_to_tell": 1}, "mean_difference": 4.4, "mean_absolute_difference_as_percent_of_the_mean_size": 6.0}}}, {"quantity": "the gap between the cell's own filled and empty bands, at the undoped lattice, in eV", "methods_and_checks": ["Plane-wave PAW calculations in VASP 6.6.1 (our patched build) of ordered supercells with the undoped lattice, on r²SCAN's structures (with rVV10 in a layered host), with no spin–orbit coupling. Our own script unfolds their bands onto the host's. It's over the k-points that were run, and counts the dopant's own bands. It's negative where they overlap, and isn't given where the carriers are clearly free or a band is partly filled."], "agreement": {"margin": 0.01, "all methods": {"on_each_pair's_order": {"agree": 6, "disagree": 0}}, "r²SCAN against HSE06": {"on_each_pair's_order": {"agree": 6, "disagree": 0}, "mean_difference": -0.333, "mean_absolute_difference_as_percent_of_the_mean_size": 45.4}, "TASK against HSE06": {"on_each_pair's_order": {"agree": 6, "disagree": 0}, "mean_difference": -0.147, "mean_absolute_difference_as_percent_of_the_mean_size": 20.1}, "LAK against HSE06": {"on_each_pair's_order": {"agree": 6, "disagree": 0}, "mean_difference": 0.0095, "mean_absolute_difference_as_percent_of_the_mean_size": 1.3}}}, {"quantity": "the scattering potential for electrons, in eV Å³", "methods_and_checks": ["Plane-wave PAW calculations in VASP 6.6.1 (our patched build) of ordered supercells with the undoped lattice, on r²SCAN's structures (with rVV10 in a layered host), with no spin–orbit coupling. Our own script unfolds their bands onto the host's. The array folds host states near the conduction edge onto each other, and the dopant's self-consistent potential mixes them. The scattering potential is the root-mean-square matrix element between those that first become nearly level, about 0.20 eV from the edge and 1.14 Å⁻¹ apart, times the cell's volume. Where a second band is nearly level at the same wavevector, the mean includes the element with it too, which may be zero by symmetry. In the Born approximation the rate of scattering between them goes as its square. It isn't a mobility, and says nothing of scattering between other states. It's left out where the dopant mixes them strongly with further levels. It hasn't been checked against measurements."], "agreement": {"margin": 10.0, "all methods": {"on_each_pair's_order": {"agree": 25, "disagree": 0, "too_close_to_tell": 3}}, "r²SCAN against HSE06": {"on_each_pair's_order": {"agree": 25, "disagree": 0, "too_close_to_tell": 3}, "mean_difference": -7.62, "mean_absolute_difference_as_percent_of_the_mean_size": 11.4}, "TASK against HSE06": {"on_each_pair's_order": {"agree": 25, "disagree": 0, "too_close_to_tell": 3}, "mean_difference": 4.62, "mean_absolute_difference_as_percent_of_the_mean_size": 9.2}, "LAK against HSE06": {"on_each_pair's_order": {"agree": 19, "disagree": 0, "too_close_to_tell": 2}, "mean_difference": -6.0, "mean_absolute_difference_as_percent_of_the_mean_size": 8.4}}}, {"quantity": "the Fermi level's depth into the conduction band, in eV", "methods_and_checks": ["Plane-wave PAW calculations in VASP 6.6.1 (our patched build) of ordered supercells with the undoped lattice, on r²SCAN's structures (with rVV10 in a layered host), with no spin–orbit coupling. Our own script unfolds their bands onto the host's. The rise of the absorption edge, or of the Fermi level over the valence edge, missed our check: for 10 donors in oxides and GaN, HSE06's was always above the measured one, by a median of 0.24 eV, or 82%, and the meta-GGAs' by 0.23 to 0.29 eV. It had the right order in 39 of the 41 pairs of one lab's samples that differ by over 0.05 eV. Between two shapes of cell, for 120 donors and acceptors in r²SCAN, the dopant's effect on the Fermi level differed by a median of 0.006 eV (2% of its depth), and for one in ten by over 0.04 eV (9%). Its effect on the mass differed by under 4% of the mass for nine in ten."], "agreement": {"margin": 0.03, "all methods": {"on_each_pair's_order": {"agree": 9, "disagree": 0, "too_close_to_tell": 1}}, "r²SCAN against HSE06": {"on_each_pair's_order": {"agree": 9, "disagree": 0, "too_close_to_tell": 1}, "mean_difference": -0.0346, "mean_absolute_difference_as_percent_of_the_mean_size": 4.9}, "TASK against HSE06": {"on_each_pair's_order": {"agree": 9, "disagree": 0, "too_close_to_tell": 1}, "mean_difference": 0.0628, "mean_absolute_difference_as_percent_of_the_mean_size": 8.9}, "LAK against HSE06": {"on_each_pair's_order": {"agree": 9, "disagree": 0, "too_close_to_tell": 1}, "mean_difference": -0.0718, "mean_absolute_difference_as_percent_of_the_mean_size": 10.2}}}, {"quantity": "the electrons' optical mass, in free electron masses", "methods_and_checks": ["Plane-wave PAW calculations in VASP 6.6.1 (our patched build) of ordered supercells with the undoped lattice, on r²SCAN's structures (with rVV10 in a layered host), with no spin–orbit coupling. Our own script unfolds their bands onto the host's. The masses missed our check against measured plasma energies: for 10 pairs of host and dopant, HSE06's median error was 32%, and the meta-GGAs' 19 to 34%. In HSE06, Mo in In₂O₃ got no mass, and counts as a miss. P in Ge was within 1%, Sn in In₂O₃ about 10% too light, C in GaAs 45% too heavy, and Nb in SrTiO₃ 65% too light. Two labs' masses for Al in ZnO themselves differ by a factor of 1.8. Between two shapes of cell, for 120 donors and acceptors in r²SCAN, the dopant's effect on the Fermi level differed by a median of 0.006 eV (2% of its depth), and for one in ten by over 0.04 eV (9%). Its effect on the mass differed by under 4% of the mass for nine in ten."], "agreement": {"margin": 0.04, "all methods": {"on_each_pair's_order": {"agree": 0, "disagree": 0, "too_close_to_tell": 10}}, "r²SCAN against HSE06": {"on_each_pair's_order": {"agree": 0, "disagree": 0, "too_close_to_tell": 10}, "mean_difference": 0.0262, "mean_absolute_difference_as_percent_of_the_mean_size": 6.0}, "TASK against HSE06": {"on_each_pair's_order": {"agree": 0, "disagree": 0, "too_close_to_tell": 10}, "mean_difference": 0.0162, "mean_absolute_difference_as_percent_of_the_mean_size": 3.7}, "LAK against HSE06": {"on_each_pair's_order": {"agree": 0, "disagree": 0, "too_close_to_tell": 10}, "mean_difference": 0.0412, "mean_absolute_difference_as_percent_of_the_mean_size": 9.5}}}, {"quantity": "the electrons' optical mass over that of the undoped host's rigid bands with as many, less one, in %", "methods_and_checks": ["Plane-wave PAW calculations in VASP 6.6.1 (our patched build) of ordered supercells with the undoped lattice, on r²SCAN's structures (with rVV10 in a layered host), with no spin–orbit coupling. Our own script unfolds their bands onto the host's. Between two shapes of cell, for 120 donors and acceptors in r²SCAN, the dopant's effect on the Fermi level differed by a median of 0.006 eV (2% of its depth), and for one in ten by over 0.04 eV (9%). Its effect on the mass differed by under 4% of the mass for nine in ten."], "agreement": {"margin": 8.0, "all methods": {"on_each_pair's_order": {"agree": 0, "disagree": 0, "too_close_to_tell": 10}}, "r²SCAN against HSE06": {"on_each_pair's_order": {"agree": 1, "disagree": 0, "too_close_to_tell": 9}, "mean_difference": 2.4, "mean_absolute_difference_as_percent_of_the_mean_size": null}, "TASK against HSE06": {"on_each_pair's_order": {"agree": 0, "disagree": 0, "too_close_to_tell": 10}, "mean_difference": 1.4, "mean_absolute_difference_as_percent_of_the_mean_size": null}, "LAK against HSE06": {"on_each_pair's_order": {"agree": 1, "disagree": 0, "too_close_to_tell": 9}, "mean_difference": 2.6, "mean_absolute_difference_as_percent_of_the_mean_size": null}}}]}